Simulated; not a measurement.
{"formula": "CrP4", "space_group": "C2/c", "property": "sound speeds, the Debye temperature, and rough estimates of the thermal conductivity", "method": {"name": "Christoffel's equation for sound, starting from the crystal as relaxed in LAK", "program": "VASP 6.6.1", "run_in": "LAK", "by_quantity": ["Debye temperature, longitudinal speed of sound, transverse speed of sound: LAK, from the elastic constants"], "in_general": "The elastic constants, from strained cells in the ground state's own method, give the speeds and the Debye temperature. Cahill's model gives the conductivity of a glass, and Slack's formula a rough one for the crystal, with no scattering calculated and the anharmonicity guessed from Poisson's ratio. In our test on 51 measured crystals, with r²SCAN's elastic constants, Slack's was typically off by a factor of 2.6, either way. The ground state's own program gives the stresses. Our own scripts fit the elastic constants to them, and apply the published formulas."}, "structure": {"cell": {"a": 5.255, "b": 11.001, "c": 6.244, "beta": 113.17}, "sites": [["Cr", "4e", 0, 0.0812, 0.25], ["P", "8f", 0.2253, 0.2619, 0.8157], ["P", "8f", 0.2289, 0.4229, 0.3213]], "relaxed_in": "LAK", "starting_structure": "a calculated one from the Materials Project"}, "values": {"longitudinal_sound_speed_of_a_polycrystal_in_km/s": 7.74, "shear_sound_speed_of_a_polycrystal_in_km/s": 4.8, "Debye_mean_of_the_sound_speeds_in_km/s": 5.22, "highest_sound_speed_in_any_direction_in_km/s": 8.88, "lowest_sound_speed_in_any_direction_in_km/s": 3.64, "acoustic_impedance_of_a_polycrystal_in_MRayl": 27.2, "Debye_temperature_from_the_elastic_constants_in_K": 609, "least_lattice_thermal_conductivity_at_300_K_by_Cahill's_model_in_W/(m_K)": 1.19, "lattice_thermal_conductivity_at_300_K_by_Slack's_formula_in_W/(m_K)": null}, "notes_on_the_results": {"notes": ["Sound, from the elastic constants by VASP's LAK: in a polycrystal 7.74 km/s lengthwise and 4.80 in shear, from a bulk modulus of 103 GPa, a shear modulus of 81.0 GPa and a density of 3.52 g/cm³. Its acoustic impedance is 27.2 MRayl.", "The three waves' speeds in km/s are 8.37, 6.00 and 4.44 along a; 7.83, 6.00 and 3.64 along b; 7.39, 4.96 and 4.16 along c. Over all directions they range from 3.64 to 8.88.", "Debye temperature: 609 K, from a mean speed of 5.22 km/s, which is over the single crystal's directions and weights the slowest waves most.", "Cahill's model gives 1.19 W/(m K) at 300 K for the conductivity that its lattice would have as a glass, which is roughly the least that it could have.", "In LAK it is a metal, whose electrons carry and scatter heat, so Slack's estimate is left out."]}, "run_times": {"this_calculation": ["The learned potential PET-OMat, finite-difference Hessian to precondition DFT's relaxation, 9 runs (10 atoms): 8 to 13 s each on 4 vCPUs (AMD EPYC), summing to 1.9 min.", "VASP, LAK relaxation in a fixed cell for the elastic constants, 9 runs (10 atoms, 1,089 k-points, spin-polarised): from 17 min (3 steps) to 2.0 h (6 steps) on 32 vCPUs, summing to 8.8 h.", "Together these used 281 vCPU-hours."]}}